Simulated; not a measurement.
{"formula": "Sc6Ni2Sb", "space_group": "Immm", "property": "a calculation that gave no result", "of": {"calculation": "magnetocrystalline anisotropy", "settings": {"functional": "r2SCAN", "self-consistent": false}}, "method": {"name": "magnetocrystalline anisotropy, for the crystal as relaxed in r²SCAN", "program": "dft"}, "caution": "The crystal's structure or ground state is in some doubt; see the notes after the results.", "structure": {"cell": {"a": 8.753, "b": 8.961, "c": 9.444}, "sites": [["Sc", "8l", 0, 0.2867, 0.2293], ["Sc", "8m", 0.1946, 0, 0.1748], ["Sc", "8n", 0.2966, 0.3173, 0], ["Ni", "4g", 0, 0.1464, 0], ["Ni", "4i", 0, 0, 0.37], ["Sb", "2b", 0, 0.5, 0.5], ["Sb", "2d", 0.5, 0, 0.5]], "relaxed_in": "r²SCAN", "starting_structure": "a calculated one from the Alexandria database"}, "ground_state": {"method": "r²SCAN", "program": "dft", "energy_above_hull_meV_per_atom": 50, "magnetic_order": "ferromagnetic"}, "notes_on_the_results": {"notes": ["The anisotropy is not settled, since the spins' response to spin–orbit coupling could not be solved.", "The remaining notes are on the crystal's structure and ground state.", "DFT often gives a metal weak moments that the real one lacks, so this one's may not be real."]}, "run_times": {"this_calculation": ["r²SCAN single point with force-theorem magnetic anisotropy, stopped by an error (18 atoms, 108 k-points, spin-polarised): 83 s on 16 vCPUs (AMD EPYC)."]}}